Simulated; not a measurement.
{"formula": "GaAl7N8", "space_group": "Cm", "property": "a dopant's or impurity's charge states, levels and formation energy", "of": {"defect": "Pb on Ga's site"}, "series": ["Guests on Ga's site in GaAl7N8 (Cm)", "Pb on Ga's site in different crystals"], "results": {"r²SCAN": {"method": {"name": "r²SCAN supercell at one k-point, searched from several starting structures in PBEsol, corrected for its size, and set against HSE06's band edges, with the energies of the states that are stable or nearly so from a larger supercell of 128 atoms", "program": "VASP 6.6.1 for the supercells and the alignment of the band edges, and our DFT code for the host's permittivities, gap in HSE06 and competing phases, with our own scripts for the search, the relaxations and the size correction", "known_error": "As it's run here, 16 levels of single donors were 0.12 eV from measured ones on average, or 39% of their mean depth. It gave no value for 4 more, which may be the harder ones. The tests of the method as it's run here weren't blind: the calculation, and our rules for which values count, were refined after results on those cases had been seen, though nothing was fitted to them. With earlier builds and no larger supercell, a blind test missed our pass mark on 20 donors, whose depths were 0.15 eV from measured ones on average (75% of the mean depth). Formation energies were checked only for 8 interstitial 3d metals in Si, and were 0.43 eV (16%) from measured ones on average, and mostly too low.", "formation_energies": "They are VASP's, all shifted by under 0.01 eV, which is our DFT code's difference from it on single points at a charge of +1, each with its own elements. That is because VASP's PAW files here are lighter."}, "values": {"host_band_gap_in_HSE06_eV": 5.23, "stable_charges": [1, 0, -1], "transition_levels": [{"charges": "+1/0", "above_valence_band_eV": 3.42, "below_conduction_band_eV": 1.81}, {"charges": "0/-1", "above_valence_band_eV": 3.74, "below_conduction_band_eV": 1.49}], "formation_energy_with_fermi_level_at_valence_band_top_eV": {"+1": 1.64, "0": 5.06, "-1": 8.8, "-2": 14.64}, "formation_energy_with_fermi_level_in_mid_gap_eV": 4.25, "growth_for_these_energies": {"favours_the_defect": "most", "chemical_potentials_from_elements_at_0_K_eV": {"Pb": 0.0, "Ga": -0.27}, "in_equilibrium_with": ["N₂ gas at 1000 K and 1 bar", "elemental Pb", "solid GaN from the Materials Project"]}, "unpaired_electrons": {"+1": 0, "0": 1, "-1": 0}, "capture_of_a_carrier": {"charge_before": 0, "captures": "hole", "zero_phonon_line_eV": 3.42, "relaxation_energy_eV": 0.8, "mean_phonon_energy_meV": 74, "huang_rhys_factor": 10.9, "classical_barrier_to_nonradiative_capture_eV": 2.15, "emission_peak_if_radiative_eV": 2.62, "emission_width_at_300_K_eV": 0.6}}, "bader_charges": {"method": "Bader's partition of r²SCAN's density in our DFT code, on VASP's structures and spins, in units of e. They are usually much smaller than formal charges.", "by_the_cell's_charge": {"+1": {"guest": 1.59, "atom_that_it_replaces": 1.65, "nearest_neighbours": [{"element": "N", "count": 4, "mean_charge": -2.1, "in_the_perfect_crystal": -2.29}]}, "0": {"guest": 1.22, "atom_that_it_replaces": 1.65, "nearest_neighbours": [{"element": "N", "count": 4, "mean_charge": -2.19, "in_the_perfect_crystal": -2.29}]}, "−1": {"guest": 0.93, "atom_that_it_replaces": 1.65, "nearest_neighbours": [{"element": "N", "count": 4, "mean_charge": -2.31, "in_the_perfect_crystal": -2.29}]}}}, "second_code": {"method": "Our DFT code repeated the stable states in r²SCAN as single points on VASP's structures and spins, with its own PAW files and its own energies of the elements. It then searched each for a lower electronic state, with the spin free and the atoms held. The structures, the band edges, any change in a larger supercell and any hydrogen-like estimate are taken from the first calculation, so those aren't checked.", "levels_above_valence_band": {"(+1/0)": {"VASP_eV": 3.42, "dft_eV": 3.42, "difference_as_percent_of_the_gap": 0.0}, "(0/−1)": {"VASP_eV": 3.74, "dft_eV": 3.74, "difference_as_percent_of_the_gap": -0.1}}, "formation_energy_from_the_elements_in_mid_gap": {"VASP_eV": 4.53, "dft_eV": 4.52, "difference_as_percent": -0.1}, "search_by_charge": {"+1": "It found no state more than 0.05 eV lower.", "0": "It found no state more than 0.05 eV lower.", "−1": "It found no state more than 0.05 eV lower."}}, "g0w0": {"method": "Our DFT code ran G₀W₀ from r²SCAN, without spin–orbit coupling, on the host's own cell, with a k-mesh of 3×3×3, and on the defect's closed shells, with the supercell's 64 sites and one k-point. A closed shell's quasiparticle gives the level with the atoms held, and our own code corrects that for the cell's size, taking its charge as a point. VASP's energy of the relaxation that follows is added where an electron leaves, and subtracted where one arrives. A level that takes several electrons at once is the mean of its steps. These levels weren't converged in the cell's size or checked against measurements, and a d or f level can depend strongly on the functional from which G₀W₀ starts.", "host's_gap_eV": 5.96, "levels": {"(+1/0)": {"r²SCAN's_level_as_percent_of_HSE06's_gap": 65, "G₀W₀'s_level_above_its_valence_band_eV": 3.7, "as_percent_of_its_gap": 62, "steps": [{"from_charge": 1, "to_charge": 0, "G₀W₀'s_level_with_the_atoms_held_eV": 4.46, "r²SCAN's_relaxation_energy_eV": 0.79, "change_in_a_larger_supercell_eV": 0.03}]}, "(0/−1)": {"r²SCAN's_level_as_percent_of_HSE06's_gap": 72, "G₀W₀'s_level_above_its_valence_band_eV": 3.94, "as_percent_of_its_gap": 66, "steps": [{"from_charge": -1, "to_charge": 0, "G₀W₀'s_level_with_the_atoms_held_eV": 2.92, "r²SCAN's_relaxation_energy_eV": 0.93, "change_in_a_larger_supercell_eV": 0.09}]}}}}, "HSE06": {"method": {"name": "HSE06 supercell at one k-point, with the atoms relaxed from where r²SCAN left them after a search in PBEsol, and corrected for its size, with r²SCAN's changes of energy in a larger supercell of 128 atoms", "program": "Our DFT code, after the semilocal runs in VASP 6.6.1, with our own scripts for the search, the relaxations and the size correction", "known_error": "As it's run here, 19 levels of single donors were 0.10 eV from measured ones on average, or 32% of their mean depth. It gave no value for 1 more, which may be the harder ones. The tests of the method as it's run here weren't blind: the calculation, and our rules for which values count, were refined after results on those cases had been seen, though nothing was fitted to them. With an earlier build of VASP, no larger supercell and the atoms held, a blind test missed our pass mark on 20 donors, whose depths were 0.13 eV from measured ones on average (59% of the mean depth)."}, "values": {"host_band_gap_eV": 5.23, "stable_charges": [1, 0, -1], "transition_levels": [{"charges": "+1/0", "above_valence_band_eV": 3.48, "below_conduction_band_eV": 1.75}, {"charges": "0/-1", "above_valence_band_eV": 3.65, "below_conduction_band_eV": 1.58}], "capture_of_a_carrier": {"charge_before": 0, "captures": "hole", "zero_phonon_line_eV": 3.48, "relaxation_energy_eV": 0.85, "mean_phonon_energy_meV": 74, "huang_rhys_factor": 11.5, "classical_barrier_to_nonradiative_capture_eV": 2.01, "emission_peak_if_radiative_eV": 2.62, "emission_width_at_300_K_eV": 0.63}}}, "DD-RSH-CAM": {"method": {"name": "DD-RSH-CAM supercell at one k-point, with the atoms relaxed from where r²SCAN left them after a search in PBEsol, and corrected for its size, with r²SCAN's changes of energy in a larger supercell of 128 atoms", "program": "Our DFT code, after the semilocal runs in VASP 6.6.1, with our own scripts for the search, the relaxations and the size correction", "known_error": "As it's run here, 20 levels of single donors were 0.15 eV from measured ones on average, or 50% of their mean depth, and mostly too deep. The tests of the method as it's run here weren't blind: the calculation, and our rules for which values count, were refined after results on those cases had been seen, though nothing was fitted to them. With an earlier build of VASP, no larger supercell and the atoms held, a blind test missed our pass mark on 17 donors, whose depths were 0.19 eV from measured ones on average (79% of the mean depth)."}, "values": {"host_band_gap_eV": 5.99, "stable_charges": [1, 0, -1], "transition_levels": [{"charges": "+1/0", "above_valence_band_eV": 4.12, "below_conduction_band_eV": 1.87}, {"charges": "0/-1", "above_valence_band_eV": 4.3, "below_conduction_band_eV": 1.69}], "capture_of_a_carrier": {"charge_before": 0, "captures": "hole", "zero_phonon_line_eV": 4.12, "relaxation_energy_eV": 0.87, "mean_phonon_energy_meV": 76, "huang_rhys_factor": 11.5, "classical_barrier_to_nonradiative_capture_eV": 3.03, "emission_peak_if_radiative_eV": 3.25, "emission_width_at_300_K_eV": 0.64}}}}, "agreement": "The functionals r²SCAN, HSE06 and DD-RSH-CAM agree that this defect can turn positive (a donor level) or negative (an acceptor level), and that it is stable at a charge of +1, 0 and −1. A level counts here however deep it is, and needn't dope the crystal. Of the levels that can be compared, (+1/0) differs most: r²SCAN, HSE06 and DD-RSH-CAM put it 65%, 67% and 69% of the way up their gaps, and differ by 4% of the gap. These results aren't independent: the hybrids start from r²SCAN's structures and spins, or from each other's, and try no other charge, and r²SCAN takes HSE06's band edges.", "formation_energy_from_the_elements_in_mid_gap": {"about": "The guest comes from its element at 0 K, and any atom that it replaces returns to its own, so no compound limits their chemical potentials. The Fermi level is in the middle of HSE06's gap, and each method has its own lowest charge there. The elements have r²SCAN's structures and magnetic orders in each method, but for weak moments and moves worth under 0.05 eV, and any change that r²SCAN found in a larger supercell is added in each. Unless it's noted otherwise, the r²SCAN and rev-vdW-DF2 values are VASP's, shifted by our DFT code's difference from it on single points in r²SCAN. The HSE06 value comes from the same code and supercells as its levels, with no dispersion forces. The rev-vdW-DF2 value comes from single points in VASP on r²SCAN's structures and spins, at each charge within 0.5 eV of the lowest in r²SCAN. HSE06's and rev-vdW-DF2's formation energies haven't been checked against measurements.", "r²SCAN": {"program": "VASP, shifted towards our DFT code", "charge": 1, "energy_eV": 4.52}, "HSE06": {"program": "our DFT code", "charge": 1, "energy_eV": 4.64, "by_charge_with_fermi_level_at_valence_band_top_eV": {"+1": 2.03, "0": 5.51, "−1": 9.16}}, "rev-vdW-DF2": {"program": "VASP, shifted towards our DFT code", "charge": 1, "energy_eV": 4.53}, "agreement": {"on_the_sign": "they agree", "spread_eV": 0.12, "spread_as_percent_of_the_mean_size": 3}}, "explaining_quantities": {"about": "These are for the first supercell, and the charges that came out stable, except those whose energy is only an estimate. Each functional relaxes from the last one's structure, and stops once it's predicted to gain under 8 meV more (16 in r²SCAN, after its first step), so distances may be a few hundredths of an Å off its own minimum, or still the last one's. One k-point can split bonds that should be equal, by as much as 6% for a soft centre in a narrow gap, and so a splitting of that size doesn't show a real distortion. A guest's move off its site may be false too. Orbitals are Kohn–Sham ones at the supercell's one k-point, which misses the band edges, and count from that functional's own valence-band top with no correction for the cell's charge, so they aren't transition levels. The nearest atoms needn't all be bonded.", "host_band_edges_on_r²SCAN's_structure_with_the_mean_potentials_aligned": {"r²SCAN": {"valence_band_top_eV": 0.0, "conduction_band_bottom_eV": 4.48}, "HSE06": {"valence_band_top_eV": -0.63, "conduction_band_bottom_eV": 4.59}}, "host_static_permittivity_in_r²SCAN_principal_values": [8.0, 8.0, 9.3], "r²SCAN": {"moments_and_shares": "within VASP's atomic spheres", "nearest_atoms_of_the_replaced_atom_Å": {"N": [1.94, 1.94, 1.94, 1.95]}, "by_charge": {"+1": {"no_atom_moved_in_this_functional": true, "nearest_atoms_Å": {"N": [2.12, 2.12, 2.12, 2.14]}, "guest_off_its_site_Å": 0.01, "largest_move_of_a_host_atom_Å": 0.19, "the_cell's_moment_μB": 0, "highest_filled_orbital": {"eV": -0.23, "percent_on_the_guest": 1}, "lowest_empty_orbital": {"eV": 3.31, "percent_on_the_guest": 29}}, "0": {"no_atom_moved_in_this_functional": true, "nearest_atoms_Å": {"N": [2.21, 2.21, 2.22, 2.27]}, "guest_off_its_site_Å": 0.05, "largest_move_of_a_host_atom_Å": 0.36, "the_cell's_moment_μB": 1, "moment_on_the_guest_μB": 0.15, "highest_filled_orbital": {"eV": 2.62, "percent_on_the_guest": 28}, "lowest_empty_orbital": {"eV": 3.42, "percent_on_the_guest": 28}}, "-1": {"nearest_atoms_Å": {"N": [2.26, 2.26, 2.27, 2.58]}, "guest_off_its_site_Å": 0.12, "largest_move_of_a_host_atom_Å": 0.75, "the_cell's_moment_μB": 0, "highest_filled_orbital": {"eV": 2.26, "percent_on_the_guest": 26}, "lowest_empty_orbital": {"eV": 5.2, "percent_on_the_guest": 26}}}}, "HSE06": {"moments_and_shares": "Hirshfeld's and Voronoi's, in our DFT code", "nearest_atoms_of_the_replaced_atom_Å": {"N": [1.93, 1.93, 1.94, 1.95]}, "by_charge": {"+1": {"nearest_atoms_Å": {"N": [2.09, 2.09, 2.09, 2.11]}, "guest_off_its_site_Å": 0.01, "largest_move_of_a_host_atom_Å": 0.16, "the_cell's_moment_μB": 0, "highest_filled_orbital": {"eV": -0.24, "percent_on_the_guest": 0}, "lowest_empty_orbital": {"eV": 4.49, "percent_on_the_guest": 26}}, "0": {"nearest_atoms_Å": {"N": [2.19, 2.2, 2.21, 2.27]}, "guest_off_its_site_Å": 0.04, "largest_move_of_a_host_atom_Å": 0.36, "the_cell's_moment_μB": 1, "moment_on_the_guest_μB": 0.2, "highest_filled_orbital": {"eV": 2.94, "percent_on_the_guest": 25}, "lowest_empty_orbital": {"eV": 4.34, "percent_on_the_guest": 24}}, "-1": {"nearest_atoms_Å": {"N": [2.25, 2.25, 2.26, 2.58]}, "guest_off_its_site_Å": 0.13, "largest_move_of_a_host_atom_Å": 0.76, "the_cell's_moment_μB": 0, "highest_filled_orbital": {"eV": 2.46, "percent_on_the_guest": 23}, "lowest_empty_orbital": {"eV": 5.88, "percent_on_the_guest": 19}}}}, "DD-RSH-CAM": {"moments_and_shares": "Hirshfeld's and Voronoi's, in our DFT code", "nearest_atoms_of_the_replaced_atom_Å": {"N": [1.93, 1.93, 1.94, 1.95]}, "by_charge": {"+1": {"nearest_atoms_Å": {"N": [2.1, 2.1, 2.1, 2.12]}, "guest_off_its_site_Å": 0.01, "largest_move_of_a_host_atom_Å": 0.17, "the_cell's_moment_μB": 0, "highest_filled_orbital": {"eV": -0.26, "percent_on_the_guest": 0}, "lowest_empty_orbital": {"eV": 5.46, "percent_on_the_guest": 25}}, "0": {"nearest_atoms_Å": {"N": [2.19, 2.19, 2.21, 2.27]}, "guest_off_its_site_Å": 0.04, "largest_move_of_a_host_atom_Å": 0.36, "the_cell's_moment_μB": 1, "moment_on_the_guest_μB": 0.19, "highest_filled_orbital": {"eV": 3.14, "percent_on_the_guest": 26}, "lowest_empty_orbital": {"eV": 5.46, "percent_on_the_guest": 23}}, "-1": {"nearest_atoms_Å": {"N": [2.24, 2.24, 2.25, 2.6]}, "guest_off_its_site_Å": 0.12, "largest_move_of_a_host_atom_Å": 0.77, "the_cell's_moment_μB": 0, "highest_filled_orbital": {"eV": 2.66, "percent_on_the_guest": 24}, "lowest_empty_orbital": {"eV": 6.78, "percent_on_the_guest": 17}}}}}, "structure": {"host": {"relaxed_in": "r²SCAN", "relaxed_by": "our DFT code", "cell": {"a": 10.019, "b": 6.231, "c": 7.364, "beta": 132.87}, "sites": [["Ga", "2a", 0, 0, 0], ["Al", "2a", 0.0854, 0, 0.6667], ["Al", "2a", 0.5012, 0, 0.0005], ["Al", "2a", 0.5827, 0, 0.666], ["Al", "4b", 0.2511, 0.2502, 0.5008], ["Al", "4b", 0.3348, 0.2494, 0.1681], ["N", "2a", 0.3109, 0, 0.0007], ["N", "2a", 0.3929, 0, 0.6667], ["N", "2a", 0.8052, 0, 1], ["N", "2a", 0.8928, 0, 0.6602], ["N", "4b", 0.0613, 0.2506, 0.5008], ["N", "4b", 0.1471, 0.2548, 0.1709]], "starting_structure": "an ordered model of a disordered alloy, made by putting other elements into a structure from the Materials Project or the Crystallography Open Database and relaxing it with the learned potential PET-OMat"}, "defect_in_r²SCAN": {"supercell_vectors_Å": [[-5.009, -6.231, -5.396], [5.009, -6.231, 5.396], [-5.01, -6.231, 5.398]], "the_16_nearest_atoms_from_the_guest_by_charge_Å": {"+1": [["N", 0.68, 1.73, 1.02], ["N", 0.68, -1.73, 1.02], ["N", 0.69, 0.0, -2.0], ["N", -2.14, 0.0, 0.01], ["N", 3.07, 0.0, 0.02], ["Al", -2.58, 0.0, -1.83], ["Al", 2.57, 1.58, 0.94], ["Al", -2.56, 1.6, 0.95], ["Al", -2.56, -1.6, 0.94], ["Al", 2.57, -1.59, 0.94], ["Al", 0.0, 1.59, -2.74], ["Al", 2.59, 0.0, -1.83], ["Al", 0.0, 3.17, 0.02], ["Al", 0.0, -1.59, -2.74], ["Al", 0.0, -3.17, 0.01], ["Al", -0.01, 1.58, 2.77]], "0": [["N", 0.77, 1.77, 1.06], ["N", 0.77, -1.78, 1.06], ["N", 0.79, 0.0, -2.07], ["N", -2.27, 0.0, 0.02], ["Al", -2.55, 0.0, -1.82], ["Al", -2.54, 1.59, 0.95], ["N", 3.14, 0.0, 0.02], ["Al", -2.54, -1.59, 0.95], ["Al", 0.06, 3.15, 0.04], ["Al", 0.05, 1.57, -2.73], ["Al", 0.05, -1.58, -2.73], ["Al", 0.06, -3.15, 0.04], ["Al", 0.05, 1.59, 2.76], ["Al", 0.05, -1.59, 2.77], ["Al", 2.62, 1.58, 0.95], ["Al", 2.62, -1.58, 0.95]], "-1": [["N", 0.9, 1.78, 1.06], ["N", 0.9, -1.78, 1.06], ["N", 0.92, 0.0, -2.08], ["N", -2.58, 0.0, 0.01], ["Al", -2.52, 0.0, -1.83], ["Al", -2.51, -1.59, 0.94], ["Al", -2.51, 1.59, 0.94], ["Al", 0.16, -3.13, 0.04], ["Al", 0.16, 3.13, 0.04], ["Al", 0.16, -1.55, -2.73], ["Al", 0.16, 1.55, -2.73], ["Al", 0.15, -1.59, 2.74], ["Al", 0.15, 1.6, 2.74], ["Al", 2.73, -1.57, 0.94], ["Al", 2.73, 1.57, 0.94], ["Al", 2.75, 0.0, -1.81]]}}}, "notes": {"on all the methods": ["Charges from +1 to −3 were calculated, in a supercell of 64 atoms whose images lie 9.6 Å apart. There, at one mean-value k-point, away from Γ, VASP relaxed 39 defect structures with PBEsol, and then, with r²SCAN, the best at each charge that the defect held. A relaxation stops, often at its first step in the second functional, once it is predicted to gain under 4 meV more in the first or 8 meV in the second (16 after its first step), and that gain is counted. One that runs out of steps may have up to 50 meV left. The size correction (after Kumagai and Oba) uses a static permittivity of 8.0 to 9.3 by axis. Of the structures in PBEsol, 12 began from random distortions, at charges of +1, 0 and −1. Where PBEsol left other forms near the best there, the lowest few were relaxed in r²SCAN too. Last, three in PBEsol began from the best structure of a nearby charge. That stage found no clearly lower state that is counted.", "Spin–orbit coupling is left out, and could move a level in the 6p shell of Pb by half an eV or more, though hardly one in its 6s shell.", "Only the nearest neighbours are listed, so longer bonds may be left out.", "Every value leaves out spin–orbit coupling, which in r²SCAN hardly changes the host's gap.", "The host was relaxed with its symmetry kept. On a coarser k-mesh that both codes took, VASP's gap with the supercell's PAW files differs from our DFT code's in HSE06 by −0.008 eV (−0.2%), and in DD-RSH-CAM by −0.045 eV (−0.7%). The conduction-band bottom is set by our DFT code's gap, so depths below it from VASP's cells would change by as much against VASP's own.", "DD-RSH-CAM's share of exact exchange comes from the electronic permittivity in r²SCAN, and wasn't made self-consistent. Fitted to the screening in the random-phase approximation on r²SCAN's bands, its inverse range is 1.44 Å⁻¹.", "The search can still miss a lower structure. In 91 settled defects of a random sample, twelve further random starting structures at each charge that they held lowered the least energy at some Fermi level by over 0.1 eV in 11, in r²SCAN's first supercell. The median of those falls was 0.4 eV (17% of the gap), and the largest 1.9 eV. Counting unstable charges too, 27 of 424 states fell by over 0.1 eV. This record's values include no such further random structures.", "To scale any error here, 0.1 eV is 1.9% of this crystal's gap in HSE06. The tests and other runs of ours that the methods' notes cite mostly used earlier builds of the programs."], "on r²SCAN": ["Aligned by the mean electrostatic potential, HSE06's valence-band top lies 0.63 eV below r²SCAN's, and its conduction-band bottom 0.11 eV above r²SCAN's, whose gap is 4.48 eV with the supercell's settings. Unless it is said below, a deep level stays put while those edges move, so its depth changes by that edge's shift.", "With r²SCAN, VASP also relaxed the states that are stable or nearly so in a larger supercell, of 128 atoms whose images lie 11.8 Å apart, and corrected them likewise. That changed their energies by −0.02 eV at +1, +0.01 eV at 0 and +0.10 eV at −1. The results include those changes, while the structures and the relaxation that follows a capture are the first cell's. Any other charge takes the change of the nearest one that was repeated. Counting from the valence-band top, the first cell alone gave (+1/0) at 3.39 eV; (0/−1) at 3.66 eV.", "At a charge of +1, it has 4 N at 2.12 Å, where Ga had 4 N at 1.94 Å. At a charge of 0, with one unpaired electron and 88% of the atoms' spin on four N and one Pb, it has 4 N at 2.21 to 2.27 Å, where Ga had 4 N at 1.94 Å. At a charge of −1, it has 4 N at 2.26 to 2.58 Å, where Ga had 4 N at 1.94 Å, and one N atom has moved 0.7 Å away from the defect's site.", "These energies put the crystal 2 meV per atom above its competing phases of other formulas, which is within the functional's error, so it is taken as level with them, which narrows the chemical potentials' range or fixes them.", "At a charge of 0 the defect can capture a hole from the valence-band top, which frees 3.42 eV. The atoms then move, by 1.2 amu^½ Å in mass-weighted distance, and give 0.80 eV to phonons, so the emission peaks at 2.62 eV. Of that relaxation, 0.22 eV is the correction for the cell's size, mostly for the ions' polarisation beyond it. The motion and its forces are only those within the cell. By the forces that set off that motion, the phonons' mean energy is 74 meV, and so the Huang–Rhys factor is 11. That makes the band 0.57 eV wide at half its height in the cold, and 0.60 eV at 300 K. The two states' parabolas cross 2.1 eV up, which is the classical barrier to capture without light. Any error in HSE06's gap passes into these energies. Stiff modes rule the phonons' mean energy, so the Huang–Rhys factor is a lower bound. In our tests of an earlier version of this method in GaN, emission peaks were 0.15 to 0.9 eV too low, or 4 to 26% of its gap.", "With the Fermi level at the valence-band top, the formation energy is 20.75 eV at a charge of −3. By these runs that charge is never stable, and in a larger cell the defect may not keep it.", "N₂ is taken as no richer than at 1000 K and 1 bar, and all else is at 0 K.", "HSE06 often makes so wide a gap too narrow, by a few tenths of an eV or, in the widest, by over 2 eV, so levels may lie further from one edge or both than is given, and one just inside the true gap may be missed. The edges' error also passes into the formation energies of charged states, and of those with a shallow or localised carrier.", "The chemical potentials rest on energies at 0 K in r²SCAN, by our DFT code, of the elements, the host and any competing phases, each relaxed within its symmetry and searched for lower magnetic states in small cells. Those phases were picked from lists of known and predicted crystals by earlier calculations and learned potentials' estimates, so one may have been missed. Unmeasured cells that seem to be only the host with a little of the guest weren't counted."], "on HSE06": ["Our DFT code then relaxed the perfect cell and five of the defect's structures in HSE06, on the same lattice. The perfect cell's atoms moved by up to 0.01 Å, which gained 0.01 eV, and the defect's structures were given the same moves beforehand. The valence-band top and the gap of 5.23 eV are HSE06's by our DFT code for the crystal's own cell, whose atoms were relaxed likewise, but on a k-mesh and with its symmetry kept. That hardly changed the gap.", "At each structure's end our DFT code searched for a lower electronic state, with the net spin free. The atoms were held in that search, so it can miss a state that is lower only once they have moved. For the states that count it found none more than 0.03 eV lower.", "With r²SCAN, VASP also relaxed the states that are stable or nearly so in a larger supercell, of 128 atoms whose images lie 11.8 Å apart, and corrected them likewise. That changed their energies by −0.02 eV at +1, +0.01 eV at 0 and +0.10 eV at −1. HSE06 wasn't run in that cell, and its energies at those charges are given the same changes. Any other charge takes the change of the nearest one that was repeated.", "As the Fermi level rises through the gap, the defect's charge goes from +1 to 0, then −1. (+1/0) lies 3.48 eV above the valence-band top and 1.75 eV below the conduction-band bottom. (0/−1) lies 3.65 eV above the valence-band top and 1.58 eV below the conduction-band bottom.", "Counting from the valence-band top, the study from r²SCAN's energies, in the same gap, has (+1/0) at 3.42 eV; (0/−1) at 3.74 eV.", "At a charge of +1, it has 4 N at 2.09 Å, where Ga had 4 N at 1.93 Å. At a charge of 0, with one unpaired electron and 81% of the atoms' spin on one Pb and four N, it has 4 N at 2.19 to 2.27 Å, where Ga had 4 N at 1.93 Å. At a charge of −1, it has 4 N at 2.25 to 2.58 Å, where Ga had 4 N at 1.93 Å, and one N atom has moved 0.8 Å away from the defect's site.", "The defect's own relaxation in HSE06 gained 0.01 eV at +1, 0.00 eV at 0, 0.02 eV at −1, 0.01 eV at −2 and 0.01 eV at −3.", "At a charge of 0 the defect can capture a hole from the valence-band top, which frees 3.48 eV. The atoms then move, by 1.3 amu^½ Å in mass-weighted distance, and give 0.85 eV to phonons, so the emission peaks at 2.62 eV. Of that relaxation, 0.23 eV is the correction for the cell's size, mostly for the ions' polarisation beyond it. The motion and its forces are only those within the cell. By the forces that set off that motion, the phonons' mean energy is 74 meV, and so the Huang–Rhys factor is 11. That makes the band 0.59 eV wide at half its height in the cold, and 0.63 eV at 300 K. The two states' parabolas cross 2.0 eV up, which is the classical barrier to capture without light. Any error in HSE06's gap passes into these energies. Stiff modes rule the phonons' mean energy, so the Huang–Rhys factor is a lower bound. This hybrid's light, as it's calculated here, wasn't checked against measurement.", "The charge 0 is stable by only 0.08 eV, which is within this method's error, so it may not be stable at all. HSE06 often makes so wide a gap too narrow, by a few tenths of an eV or, in the widest, by over 2 eV, so levels may lie further from one edge or both than is given, and one just inside the true gap may be missed."], "on DD-RSH-CAM": ["Our DFT code then relaxed the perfect cell and six of the defect's structures in DD-RSH-CAM, on the same lattice. The perfect cell's atoms moved by up to 0.01 Å, which gained 0.00 eV, and the defect's structures were given the same moves beforehand. The valence-band top and the gap of 5.99 eV are DD-RSH-CAM's by our DFT code for the crystal's own cell, whose atoms were relaxed likewise, but on a k-mesh and with its symmetry kept. That hardly changed the gap. DD-RSH-CAM's share of exact exchange falls from 100% at short range to 23% at long range, which is the inverse of the crystal's electronic permittivity, and is half way between at 0.3 Å.", "At each structure's end our DFT code searched for a lower electronic state, with the net spin free. The atoms were held in that search, so it can miss a state that is lower only once they have moved. For the states that count it found none more than 0.03 eV lower.", "With r²SCAN, VASP also relaxed the states that are stable or nearly so in a larger supercell, of 128 atoms whose images lie 11.8 Å apart, and corrected them likewise. That changed their energies by −0.02 eV at +1, +0.01 eV at 0 and +0.10 eV at −1. DD-RSH-CAM wasn't run in that cell, and its energies at those charges are given the same changes. Any other charge takes the change of the nearest one that was repeated.", "As the Fermi level rises through the gap, the defect's charge goes from +1 to 0, then −1. (+1/0) lies 4.12 eV above the valence-band top and 1.87 eV below the conduction-band bottom. (0/−1) lies 4.30 eV above the valence-band top and 1.69 eV below the conduction-band bottom.", "Counting from the valence-band top, the study from r²SCAN's energies, in HSE06's gap of 5.2 eV, has (+1/0) at 3.42 eV; (0/−1) at 3.74 eV. That puts (+1/0) 1.81 eV and (0/−1) 1.49 eV below HSE06's conduction-band bottom.", "At a charge of +1, it has 4 N at 2.10 Å, where Ga had 4 N at 1.94 Å. At a charge of 0, with one unpaired electron and 83% of the atoms' spin on four N and one Pb, it has 4 N at 2.19 to 2.27 Å, where Ga had 4 N at 1.94 Å. At a charge of −1, it has 4 N at 2.24 to 2.60 Å, where Ga had 4 N at 1.94 Å, and one N atom has moved 0.8 Å away from the defect's site.", "The defect's own relaxation in DD-RSH-CAM gained 0.02 eV at +1, 0.01 eV at 0, 0.02 eV at −1, 0.02 eV at −2 and 0.02 eV at −3.", "At a charge of 0 the defect can capture a hole from the valence-band top, which frees 4.12 eV. The atoms then move, by 1.2 amu^½ Å in mass-weighted distance, and give 0.87 eV to phonons, so the emission peaks at 3.25 eV. Of that relaxation, 0.24 eV is the correction for the cell's size, mostly for the ions' polarisation beyond it. The motion and its forces are only those within the cell. By the forces that set off that motion, the phonons' mean energy is 76 meV, and so the Huang–Rhys factor is 12. That makes the band 0.60 eV wide at half its height in the cold, and 0.64 eV at 300 K. The two states' parabolas cross 3.0 eV up, which is the classical barrier to capture without light. Any error in DD-RSH-CAM's gap passes into these energies. Stiff modes rule the phonons' mean energy, so the Huang–Rhys factor is a lower bound. This hybrid's light, as it's calculated here, wasn't checked against measurement.", "The charge 0 is stable by only 0.09 eV, which is within this method's error, so it may not be stable at all."]}, "run_times": ["HSE06 single point, with a search for lower states, in our DFT code, 2 runs (64 atoms): 82 to 99 s each on 8 vCPUs (AMD EPYC, Intel Xeon).", "HSE06 relaxation, with a search for lower states, in our DFT code, 6 runs (64 atoms): 53 to 1,690 s each on 8 vCPUs (AMD EPYC, Intel Xeon).", "HSE06 band edges of the host in our DFT code (16 atoms): 16 s on 16 vCPUs (AMD EPYC).", "HSE06 relaxation of the host's own cell in our DFT code (16 atoms): 155 s on 8 vCPUs (Intel Xeon).", "HSE06 band edges of the host in our DFT code (16 atoms): 84 s on 8 vCPUs (Intel Xeon).", "DD-RSH-CAM single point, with a search for lower states, in our DFT code, 2 runs (64 atoms): 124 to 143 s each on 8 vCPUs (AMD EPYC, Intel Xeon).", "DD-RSH-CAM relaxation, with a search for lower states, in our DFT code, 7 runs (64 atoms): 70 to 1,854 s each on 8 vCPUs (AMD EPYC, Intel Xeon).", "DD-RSH-CAM band edges of the host in our DFT code (16 atoms): 28 s on 16 vCPUs (AMD EPYC).", "DD-RSH-CAM relaxation of the host's own cell in our DFT code (16 atoms): 94 s on 8 vCPUs (AMD EPYC).", "DD-RSH-CAM band edges of the host in our DFT code (16 atoms): 79 s on 8 vCPUs (AMD EPYC).", "HSE06 single point of a reference in our DFT code, 2 runs (1 to 4 atoms): 34 to 38 s each on 8 vCPUs (AMD EPYC).", "r²SCAN single point, with a search for lower states, in our DFT code, 4 runs (64 atoms): 20 to 71 s each on 8 vCPUs (AMD EPYC, Intel Xeon).", "r²SCAN single point of a reference in our DFT code, 2 runs (1 to 4 atoms): 3 to 4 s each on 8 vCPUs (AMD EPYC).", "G₀W₀ of the host in our DFT code (16 atoms): 24 s on 16 vCPUs (AMD EPYC).", "G₀W₀ of a doped supercell in our DFT code, 2 runs (64 atoms): 29 to 35 s each on 16 vCPUs (AMD EPYC)."]}